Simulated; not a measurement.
{"step": "Al(iPr-amd)(C2H5)* → Al(C2H5)* + iPr-amd*", "abbreviations": {"iPr-amd": "N,N'-diisopropylacetamidinate, C8H17N2"}, "face": "θ-CuAl₂(001)", "about": "Part of a network of reactions for the thermal atomic layer deposition of CuAl2 on itself. The slab was cut from the crystal at rev-vdW-DF2's lattice (a = 6.044, c = 4.870 Å), and is 7.1 Å thick, with its lowest 55% of atoms held and Al outermost. In rev-vdW-DF2 it had the lowest surface energy of 29 endings of 9 low-index faces that aren't polar, each in its smallest cell, at chemical potentials midway between those of the film's equilibria with its two neighbouring solids. In rev-vdW-DF2's tests of this slab with Cl, CO and an adatom, a finer k-mesh than the energies' moved an energy of adsorption by up to 0.07 eV (5.8%), a wider cell (where the site was the same) by 0.02 eV (1.8%), and more held layers by 0.10 eV (8.0%), where the percentages are of those energies' mean size. The film is taken to be this form of the crystal, though it may grow in another, or be amorphous.", "method": "Plane-wave PAW DFT in our DFT code. rev-vdW-DF2 made the structures and vibrations, from starts that learned potentials proposed, and r²SCAN+rVV10, optB88-vdW and RPBE are single points on those structures. optB88-vdW is close kin to rev-vdW-DF2, so their agreement shows little, and RPBE has no dispersion, so it binds large fragments too weakly. A star marks what is adsorbed. Each fragment is alone in its cell on a clean face, where a film that grows is crowded and rough. Energies are electronic, with no zero-point energy unless they say so. The slab is Al80Cu30, with its lowest 60 atoms held, in a cell of 1.83 nm² by 25 Å, with a dipole correction. Its k-mesh is 2×2 shifted for structures and 3×3 for energies, which are extrapolated from a Gaussian smearing of 0.2 eV. Each energy had a search for lower electronic states. rev-vdW-DF2's also tested for a magnet, and the other methods have spin only where it found one. Wavenumbers are with the slab held still, so by the reduced mass the stretch of a bond to one of its atoms is too low, by up to about half where that atom is much the lighter. Reactants and products are each at their lowest found, and apart, from runs that aren't among those timed here. Atoms count as bonded within 1.22 times the sum of their covalent radii plus 0.1 Å, and hollows of different stacking aren't told apart.", "search": "The learned potential PET-MAD began 32 scans, and refined the lowest, which it also tried at 24 other places. Another learned potential climbed from 32 copies of the lowest tops. DFT tried 2 of the lowest paths, and a lower one may exist. Moves between sites and conformers are taken to be faster than the step. One calculator jumped between all these structures, which is the likely cause of any warning on its trajectory's energy.", "known_errors": ["Against 15 barriers of small molecules on Ru, Rh, Ir and NiAl, derived from measurements (three are those of functionals that match molecular beams, one of them RPBE), the mean absolute error was 0.41 eV (46% of the mean size) in rev-vdW-DF2, 0.50 (55%) in r²SCAN+rVV10, 0.35 (39%) in optB88-vdW and 0.16 (18%) in RPBE. On average rev-vdW-DF2 put the 7 from the gas 0.56 eV (77%) too low, the 5 splittings on the surface 0.29 eV (31%) too low and the 3 recombinations 0.28 eV (22%) too high. In rev-vdW-DF2, 29 differences between them of over 0.2 eV (0.87 on average) were 58% off, and 86% had the right sign. So rev-vdW-DF2 missed our pass mark (0.2 eV and 25%, with differences under 50% off and 85% right in sign). RPBE met it. Trends between faces are barely tested. No measured case had a halogen, a precursor or a large ligand, or was on Mo or a silicide.", "In all 26 whole reactions that were checked against tabulated enthalpies (of metal halides, carbonyls and RuO₄), all four methods put the way from the gaseous precursor to the film too far uphill, by a mean 1.6 to 1.9 eV a molecule (47% to 57% of the mean size). Their spread doesn't show this error, and how it's shared among the steps is unknown.", "A random 162 steps were searched again on PET-MAD alone, about three times as hard and from another seed. In rev-vdW-DF2 its top was over 0.1 eV lower (about 14% of a typical barrier) in 24, and that much higher in 11. Only 10 of the lower ones were converged saddles that lead to the products, and those were at most 0.5 eV lower.", "As a test of the program alone, VASP made r²SCAN+rVV10 single points on the same structures for 1099 steps of smaller fragments without spin. Its barriers differed from our DFT code's by a mean 0.004 eV (0.6% of their mean size), and by at most 0.03."], "outcome": "The top is a saddle that was converged on DFT's forces, with a negative curvature along its mode. DFT relaxations from its two sides gave the structures before and after it. Those could stop at 0.05 eV/Å, so either may be a shelf and no true minimum. It's the highest point of a path of several stages, not all of which DFT followed. The reactants are still whole on both sides of this saddle, so it only changes how they're bound. ", "top_above_the_reactants_eV": {"r²SCAN+rVV10": 1.1, "optB88-vdW": 1.12, "RPBE": 0.87}, "reaction_energy_eV": {"rev-vdW-DF2": 0.14, "r²SCAN+rVV10": 0.04, "optB88-vdW": 0.25, "RPBE": -0.44, "range": "0.69 eV, 317% of their mean size (0.21 eV without RPBE)", "signs": "differ, but only by RPBE's"}, "rates": {"about": "By transition-state theory, at kT/h over the highest in free energy of the top and the two sides, with no tunnelling, diffusion or count of equivalent paths. Where two fragments meet, a constant is per site, and is to be multiplied by both coverages. The adsorbate's atoms vibrate harmonically on a rigid slab, with imaginary modes and those under 50 cm⁻¹ raised to that, which understates the entropy of what is loosely bound.", "°C": [200, 300, 400], "forward": {"rev-vdW-DF2_zero_point_change_to_the_top_eV": 0.0, "rev-vdW-DF2_prefactor_over_the_top_at_300_°C_per_s": "4.6e+13", "log10_rate_constant_per_s": {"rev-vdW-DF2": [2.3, 4.4, 5.8], "r²SCAN+rVV10": [1.9, 4.0, 5.5], "optB88-vdW": [1.7, 3.8, 5.3], "RPBE": [4.3, 6.0, 7.2], "range": [2.6, 2.2, 1.9], "range_without_RPBE": [0.6, 0.6, 0.5]}}, "backward": {"rev-vdW-DF2_zero_point_change_to_the_top_eV": -0.03, "rev-vdW-DF2_prefactor_over_the_top_at_300_°C_per_s": "3.8e+11", "log10_rate_constant_per_s": {"rev-vdW-DF2": [2.1, 3.8, 5.0], "r²SCAN+rVV10": [0.6, 2.5, 3.8], "optB88-vdW": [2.7, 4.2, 5.3], "RPBE": [-2.1, 0.3, 2.0], "range": [4.8, 3.9, 3.3], "range_without_RPBE": [2.1, 1.7, 1.5]}}}, "in_rev-vdW-DF2": {"apart": {"Al(iPr-amd)(C2H5)*": "Al to 2 Al; C to 1 Al; N to 1 Al (×2)", "Al(C2H5)*": "Al to 4 Al and 1 Cu", "iPr-amd*": "N to 1 Al (×2)"}, "along_the_path": {"before": {"eV_against_the_top_on_the_structures_mesh": -0.56, "parting_Al1–N25_Å": 2.0, "bonded": "Al to 1 Al; N to 1 Al"}, "top": {"eV_against_the_top_on_the_structures_mesh": 0.0, "parting_Al1–N25_Å": 2.07, "bonded": "Al to 3 Al; N to 1 Al (×2)"}, "after": {"eV_against_the_top_on_the_structures_mesh": -0.24, "parting_Al1–N25_Å": 2.18, "bonded": "Al to 3 Al; N to 1 Al (×2)"}}, "at_the_top": {"bonds_to_the_slab_Å": {"Al1–Al(s)": [2.58, 2.85, 3.05], "N14–Al(s)": [2.2], "N25–Al(s)": [2.25]}, "own_bonds_Å": {"Al1–C2": 1.99, "C2–C5": 1.54, "Al1–C13": 2.46, "C9–C13": 1.5, "Al1–N14": 2.28, "C13–N14": 1.36, "N14–C15": 1.51, "C15–C17": 1.53, "C15–C21": 1.53, "Al1–N25": 2.07, "C13–N25": 1.38, "N25–C26": 1.51, "C26–C28": 1.54, "C26–C32": 1.52}, "bader_charge_e": -0.76, "bader_charges_e": {"Al1": 1.16, "C2": -0.64, "C5": 0.03, "C9": 0.01, "C13": 0.85, "N14": -1.35, "C15": 0.31, "C17": 0.01, "C21": 0.01, "N25": -1.41, "C26": 0.31, "C28": 0.01, "C32": 0.01}, "work_function_eV": {"clean": 4.06, "with_it": 3.14}, "largest_move_of_a_slab_atom_Å": 0.58, "wavenumbers_cm-1": "89i 41 53 56 71 78 84 109 117 131 141 158 169 173 185 195 201 216 220 221 233 245 248 277 311 330 376 402 421 450 497 524 549 573 596 604 761 768 871 893 900 910 916 925 930 930 977 981 988 1003 1086 1095 1113 1119 1148 1152 1162 1211 1287 1301 1305 1321 1335 1347 1350 1352 1359 1364 1365 1367 1394 1413 1419 1420 1422 1426 1432 1434 1439 1441 1452 1452 1454 2898 2909 2921 2924 2925 2931 2933 2934 2934 2939 2967 2969 2991 2993 2998 2999 3009 3013 3014 3026 3043 3085", "structure_Å": "Al1 0.00 0.00 2.24; C2 -0.54 0.74 4.01; H3 -0.88 -0.07 4.68; H4 0.36 1.17 4.49; C5 -1.62 1.83 3.90; H6 -2.55 1.44 3.44; H7 -1.89 2.26 4.88; H8 -1.29 2.66 3.26; C9 1.29 -2.91 4.28; H10 0.76 -3.87 4.33; H11 2.36 -3.10 4.31; H12 1.03 -2.34 5.20; C13 0.89 -2.14 3.06; N14 -0.35 -2.24 2.51; C15 -1.41 -2.76 3.44; H16 -1.08 -2.50 4.46; C17 -1.64 -4.28 3.39; H18 -2.17 -4.60 4.30; H19 -0.71 -4.86 3.31; H20 -2.26 -4.55 2.52; C21 -2.72 -2.02 3.19; H22 -3.08 -2.19 2.16; H23 -2.62 -0.94 3.35; H24 -3.49 -2.40 3.88; N25 1.69 -1.15 2.53; C26 2.82 -0.70 3.43; H27 2.43 -0.77 4.46; C28 4.10 -1.55 3.35; H29 4.64 -1.49 4.31; H30 3.90 -2.61 3.13; H31 4.77 -1.19 2.56; C32 3.17 0.77 3.19; H33 2.30 1.43 3.34; H34 3.95 1.07 3.90; H35 3.55 0.93 2.17; Al(s) 1.00 2.14 0.31; Al(s) -1.01 0.04 -0.14; Al(s) 1.85 -0.97 0.30; Al(s) -0.59 -2.83 0.40"}}, "notes": ["Whatever has over nine atoms other than H is in a wider cell than the rest. Each energy is taken against its own cell's clean slab."], "run_times": ["a search for a fragment's poses with the learned potential PET-MAD (145 atoms): 1,352 s on 16 vCPUs (AMD EPYC).", "a search for a step's saddles with the learned potential PET-MAD (145 atoms): 2,697 s on 16 vCPUs (AMD EPYC).", "rev-vdW-DF2 search for a saddle and its ends in our DFT code, with the learned potential PET-MAD choosing the steps, 2 runs (145 atoms): 1,028 to 7,024 s each on 16 vCPUs (AMD EPYC).", "rev-vdW-DF2 relaxation of a slab in our DFT code (110 atoms): 31 s on 16 vCPUs (AMD EPYC).", "rev-vdW-DF2 single point on a slab in our DFT code, with a search for lower electronic states, 3 runs (110 to 145 atoms): 31 to 276 s each on 16 vCPUs (AMD EPYC).", "r²SCAN+rVV10 single point on a slab in our DFT code, with a search for lower electronic states, 2 runs (110 to 145 atoms): 165 to 480 s each on 16 vCPUs (AMD EPYC, Intel Xeon).", "optB88-vdW single point on a slab in our DFT code, with a search for lower electronic states, 2 runs (110 to 145 atoms): 66 to 68 s each on 16 vCPUs (AMD EPYC).", "RPBE single point on a slab in our DFT code, with a search for lower electronic states, 2 runs (110 to 145 atoms): 41 to 48 s each on 16 vCPUs (AMD EPYC).", "searches for saddles and their ends with a learned potential, and not DFT (145 atoms): 29 s on one shared H100.", "rev-vdW-DF2 force constants of an adsorbate by finite differences in our DFT code, 6 runs (145 atoms): 658 to 1,480 s each on 16 vCPUs (AMD EPYC, Intel Xeon)."]}